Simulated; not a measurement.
{"formula": "Mg3Au2Bi", "space_group": "P4/mmm", "property": "Bader charges", "method": {"name": "r²SCAN, with Bader's analysis of the density", "program": "our DFT code", "known_error": "In our tests on over 100 crystals, our DFT code's and VASP's mean charges of an element differed by 0.01 e in the median, and by about 0.3 e at most, in perchlorates, where our DFT code's match a calculation with all the electrons."}, "notes": ["Sites are numbered by element in the order of the structure's list, and are given only where an element's atoms differ by 0.05 e or more.", "A Bader charge is not an oxidation state: in a salt it's usually smaller, and in an alloy it also counts how the atoms share the space.", "Our own script averages the atoms' charges, and gives any maximum of the density on a bond between two like atoms of a non-metal or metalloid to those atoms.", "Electrons between the atoms, as in an electride, count as an atom's unless the density has a maximum there.", "The values leave out spin–orbit coupling."], "values": {"mean_charges_e": {"Mg": 1.58, "Au": -1.89, "Bi": -0.96}, "charges_of_unlike_sites_e": {"Mg1": 1.62, "Mg2": 1.56}, "mean_basin_volumes_Å3": {"Mg": 6.6, "Au": 32.3, "Bi": 39.2}}, "structure": {"cell": {"a": 3.326, "c": 11.161}, "sites": [["Mg", "1a", 0, 0, 0], ["Mg", "2g", 0, 0, 0.2826], ["Au", "2h", 0.5, 0.5, 0.1432], ["Bi", "1d", 0.5, 0.5, 0.5]], "relaxed_in": "r²SCAN", "starting_structure": "a calculated one from the Alexandria database"}, "ground_state": {"method": "r²SCAN", "program": "our DFT code", "energy_above_hull_meV_per_atom": 62, "magnetic_order": "none"}, "run_times": {"this_property": ["Our DFT code, r²SCAN single point with Bader charges (6 atoms, 726 k-points): 13 s on 4 vCPUs (AMD EPYC)."]}}